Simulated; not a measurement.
{"formula": "LaIrO5", "space_group": "P-1", "property": "lattice thermal conductivity", "of": {"temperature_K": 300}, "method": {"name": "harmonic phonons by finite displacements in r²SCAN", "program": "Our DFT code for the forces and phonopy 4.13 for the interpolation, with our own scripts for the force constants and sums", "known_error": "In our tests of r²SCAN, 11 of 136 crystals with a measured structure had an imaginary mode, and in 7 crystals whose lowest mode was at 20i to 73i cm⁻¹, VASP's lay within 9 cm⁻¹ of it."}, "notes": ["The electrons are smeared by 0.15 eV, which weakens any anomaly that comes from the Fermi surface.", "The k-points can move a metal's low modes far: in our tests a denser mesh raised one by half in one metal, and made a large imaginary one real in another.", "The spectrum is that of this magnetic state, and weak moments that the real metal lacks could hide an instability.", "Wavevectors q are in the reciprocal axes of the conventional cell.", "The values leave out spin–orbit coupling.", "The remaining notes are on the crystal's structure and ground state.", "Without a U, r²SCAN can turn an insulating oxide or halide with moments into a metal.", "r²SCAN can give a metal moments that are too large, or that the real one lacks, and can choose the wrong order."], "caution": "The crystal's structure or ground state is in some doubt; see the notes after the results.", "values": {"conductivity_W_per_m_K": null}, "structure": {"cell": {"a": 5.615, "b": 5.684, "c": 7.522, "alpha": 69.73, "beta": 70.06, "gamma": 71.66}, "sites": [["La", "2i", 0.4409, 0.5568, 0.2487], ["Ir", "1a", 0, 0, 0], ["Ir", "1b", 0, 0, 0.5], ["O", "2i", 0.0112, 0.8665, 0.2823], ["O", "2i", 0.2059, 0.2188, 0.336], ["O", "2i", 0.2488, 0.1767, 0.9385], ["O", "2i", 0.2614, 0.7058, 0.9625], ["O", "2i", 0.2987, 0.7325, 0.5323]], "relaxed_in": "r²SCAN", "starting_structure": "a calculated one from the Alexandria database"}, "ground_state": {"method": "r²SCAN", "program": "our DFT code", "energy_above_hull_meV_per_atom": 147, "magnetic_order": "antiferromagnetic", "kind_of_order_is_decided_in_this_method": false}, "notes_on_the_results": {"notes": ["No conductivity was calculated, since the Boltzmann equation needs every phonon to be real.", "There are imaginary modes at 1 of the 8 wavevectors that were calculated. The lowest calculated mode is 14i cm⁻¹ at q = (1/2, 1/2, 0). It has 45% of its kinetic energy on Ir, 42% on La and 14% on O. La moves furthest. So in r²SCAN the crystal would distort at 0 K, but that functional can invent such a mode in a magnetic metal. In our test it gave a stable ferromagnet (hcp Co) a mode of about 250i cm⁻¹ in two codes, where PBEsol has a real one at 266 cm⁻¹.", "The remaining notes are on the crystal's structure and ground state.", "The crystal's relaxation began in space group C2/c with 14 atoms in the primitive cell, and didn't keep that symmetry.", "The magnetic order is undecided, since the lowest states are too close to rank with confidence.", "Against the structure on which the magnetic orders were first compared, the lowest one's relaxation strains the crystal by up to 2.5% and shifts atoms by up to 0.52 Å.", "The ground state leaves out spin–orbit coupling, which is strong on Ir, and can change or remove the moments, and with them the order and any gap.", "A further run with spin–orbit coupling ended with markedly other moments than the ground state's, which may or may not be the coupling's doing."]}, "run_times": {"this_property": ["Our DFT code, r²SCAN single point, 253 runs (spin-polarised): from 47 s (28 atoms, 128 k-points) to 9.8 min (56 atoms, 120 k-points) on 16 vCPUs, summing to 10 h.", "phonopy, phonon spectrum and thermal properties from given force constants (14 atoms): 3 s on 4 vCPUs (Intel Xeon).", "phonopy, phonon density of states from given force constants (14 atoms): 2 s on 4 vCPUs (Intel Xeon).", "Together these used 162 vCPU-hours."]}}